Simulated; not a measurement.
{"formula": "YInO3", "space_group": "P6_3cm", "property": "relaxed structure and ground state", "method": {"name": "r²SCAN+rVV10", "program": "dft", "in_general": "The crystal is relaxed with density functional theory in a plane-wave PAW code, using r²SCAN+rVV10, with spin. That is r²SCAN, a meta-GGA functional, with the nonlocal rVV10 term for dispersion forces. DFT starts from a learned potential's guess (PET-MAD or PET-OMat) where that lies near the starting structure, and from the starting structure too where the guess goes far. A few collinear magnetic orders are tried wherever a moment survives, and the relaxation keeps the starting symmetry unless such an order lowers it. All this is at 0 K, for perfectly ordered crystals, without zero-point energy, spin–orbit coupling or a Hubbard U."}, "structure": {"cell": {"a": 6.27, "c": 12.246}, "sites": [["Y", "2a", 0, 0, 0], ["Y", "4b", "1/3", "2/3", 0.036], ["In", "6c", 0.3334, 0, 0.2705], ["O", "2a", 0, 0, 0.3026], ["O", "4b", "1/3", "2/3", 0.2421], ["O", "6c", 0.3054, 0, 0.0993], ["O", "6c", 0.3628, 0, 0.4399]], "relaxed_in": "r²SCAN+rVV10", "starting_structure": "a measured one from the Crystallography Open Database", "before_relaxation": {"space_group": "P6_3cm", "cell": {"a": 6.26, "c": 12.249}, "sites": [["Y", "2a", 0, 0, 0], ["Y", "4b", "1/3", "2/3", 0.0312], ["In", "6c", 0.334, 0, 0.2664], ["O", "2a", 0, 0, 0.2803], ["O", "4b", "1/3", "2/3", 0.2344], ["O", "6c", 0.309, 0, 0.0966], ["O", "6c", 0.3679, 0, 0.4361]]}}, "values": {"volume_Å3_per_atom": 13.9, "density_g_per_cm3": 6.02, "formation_energy_eV_per_atom": -2.912, "cohesive_energy_eV_per_atom": 6.02, "band_gap_eV": 2.61, "least_direct_gap_eV": 2.84, "magnetic_order": "none"}, "measured": ["Measured at an unlisted temperature: a = 6.260 Å and c = 12.249 Å (Pistorius and Kruger, Journal of Inorganic and Nuclear Chemistry 38, 1471, 1976; COD 4031663). The relaxed volume is 0.3% larger. In the measured cell, the relaxed fractional coordinates put every atom within 0.21 Å of its measured place."], "notes_on_the_results": {"notes": ["Relaxed YInO₃: space group P6_3cm, 30 atoms in the primitive cell, 13.90 Å³ per atom, 6.02 g/cm³", "Neighbours: Y1 and Y2 have 7 O at 2.27 to 2.52 Å. In has 5 O at 2.08 to 2.13 Å [InO₅ trigonal bipyramid]. O1 and O2 have 3 In at 2.12 to 2.13 Å and 1 Y at 2.42 to 2.52 Å. O3 and O4 have 1 In at 2.08 to 2.10 Å and 3 Y at 2.27 to 2.39 Å. The shortest Y–In distance is 3.50 Å, In–In 3.62 Å and Y–Y 3.62 Å.", "DFT ends in this structure both from the starting structure and from a learned potential's guess.", "Formation energy: −2.912 eV per atom, from hcp Y (space group P6_3/mmc, ferromagnetic in r²SCAN+rVV10, unlike the real metal; the moments lower it by about 40 meV per atom), fcc In (space group Fm-3m) and O₂ molecules.", "Magnetism: no moments survive from a start with parallel spins.", "Band gap (r²SCAN+rVV10): 2.61 eV, indirect, from a point near k = (0.38, 0, 0) to Γ. The least direct gap is 2.84 eV, at Γ. Here k is in the reciprocal axes of the conventional cell."]}, "run_times": {"this_calculation": ["r²SCAN+rVV10 single point, 3 runs (30 atoms): from 18 s (108 k-points) to 42 s (32 k-points, spin-polarised) on 4 vCPUs, summing to 81 s.", "r²SCAN+rVV10 relaxation, 2 runs (30 atoms, 32 k-points, 5 steps): 36 to 39 s each on 4 vCPUs (Intel Xeon).", "r²SCAN+rVV10 single point with band energies, 2 runs (30 atoms, 32 k-points): 34 s (bands at 40 k-points) and 37 s (bands at 13 k-points) on 4 vCPUs.", "Together these used 15 vCPU-minutes."]}}